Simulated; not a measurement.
{"material": "amorphous Hf₀.₉Al₀.₁O₁.₉₅ on Ge", "family": "amorphous insulators on silicon, germanium and other cubic channels", "design": {"channel": "Ge", "host": "Hf", "guest": "Al", "share": 0.1, "nitrogen": 0}, "what": "one periodic stack of amorphous Hf₀.₉Al₀.₁O₁.₉₅ and Ge(001), with two interfaces", "formula": "Al4Hf38Ge88O98", "method": "A stack is periodic, with two abrupt interfaces on Ge(001), and has no native oxide, interlayer, hydrogen or fixed charge. The insulator has just enough extra anions to take the electrons of the faces' cut bonds. The insulator was melted and quenched between the faces by the learned potential PET-MAD, with every mass set to 25 u, under restraints that keep the channel whole, its back bonds free of anions, the anions apart and the film unpolarised. Then r²SCAN relaxed it for up to about eight steps at one k-point, with the channel's inner planes held, and lined up the two sides by the potentials at their atoms. The insulator's edges are medians over 6 cells of the glass alone, which PET-MAD quenched and r²SCAN relaxed. They are from PBE0 with 1/ε∞ of exact exchange, in one snapshot of PET-MAD's zero-point and 300 K vibrations. The channel's edges are HSE06's at r²SCAN's lattice, with the valence edge raised as spin–orbit coupling raises r²SCAN's. The code is our DFT code, but for the channel's lattice and spin–orbit shift and the glass's ε∞, which are VASP's.", "check_against_measurements": {"summary": "This method failed its check, against internal photoemission from one group on 12 channels and photoemission from seven groups on silicon. Between channels, a change in the insulator's conduction edge over the channel's valence edge was 0.68 eV off (root mean square), where 0.5 was allowed and predicting no change gives 0.70. A change of insulator was 0.69 eV off for electrons, against 0.64, and 0.87 for holes, against 0.92. Without silica, both were about twice as far off as predicting no change. Against internal photoemission, the conduction edges of insulators other than silica lay 0.5 eV too low on silicon, on average, and 0.5 eV too high on germanium. Barriers for holes were 0.7 eV too high on average, and Al₂O₃'s and HfO₂'s on silicon 0.9 to 2.3 eV too high. Nine of the alloy channels weren't compared, SiGe among them. The channel's gap, which the barrier for electrons subtracts, is unchecked, as are the density, the permittivity and the bonds.", "properties": {}}, "caveats": ["The potential feels no long-range field, and it sets where the ions near the interface end up, and so the interface's dipole. Melting eight pairs again in r²SCAN moved their mean barriers by up to 0.7 eV, and the standard errors leave that out.", "A stack has a gap if r²SCAN gives it over 0.3 eV at its one k-point. The others are averaged in, and the mean is unsound if they are the majority.", "By our own rule, a cell is partly crystallised if its cations' strongest Bragg peak is over half a perfect crystal's. Glassy ones have 0.15 to 0.4 of it, and some lie between.", "The hybrid's gaps of these glasses can miss those of real films by about 2 eV either way. Silica's is 9.9 eV against a measured 8.9 (Afanas'ev and Stesmans, 2000)."], "against_photoemission": "This very pair wasn't compared. In the check's HfO₂ on Ge, the insulator's conduction edge over the channel's valence edge is 0.52 eV above one group's measured value, and the barrier for holes is within 0.1 eV of what follows from that group's gap of the insulator. This design may miss by another amount.", "this_stack": {"electron_barrier_ev": 2.346, "hole_barrier_ev": 3.104, "r2scan_gap_at_one_k_point_ev": 0.813}, "mean_of_all_stacks": {"electron_barrier_ev": 2.738, "hole_barrier_ev": 2.711, "percent_with_a_gap": 80.0}, "partly_crystallised": false, "strongest_bragg_peak_of_the_cations": 0.241, "mean_atom_of_the_channel_faces": {"bonds_to_insulator_anions": 2.062, "bonds_to_insulator_cations": 0.0, "bonds_along_the_face": 0.0, "share_with_under_four_bonds": 0.0}, "largest_force_left_ev_angstrom": 0.07, "quench_ps": 13.8, "structure_from_learned_potential": {"lattice_angstrom": [[11.361, 0.0, 0.0], [0.0, 11.361, 0.0], [0.0, 0.0, 31.783]], "sites_fractional": [["Ge", 0.0014, 0.0079, 0.4421], ["Ge", 0.2047, 0.218, 0.4474], ["Ge", 0.9724, 0.4868, 0.4442], ["Ge", 0.2567, 0.7741, 0.4481], ["Ge", 0.4596, 0.9919, 0.4509], ["Ge", 0.7711, 0.274, 0.4504], ["Ge", 0.5094, 0.5237, 0.4432], ["Ge", 0.7233, 0.7235, 0.4583], ["Ge", 0.1143, 0.3721, 0.4028], ["Ge", 0.3585, 0.1246, 0.4025], ["Ge", 0.1183, 0.8742, 0.4002], ["Ge", 0.371, 0.6361, 0.4016], ["Ge", 0.6211, 0.3728, 0.4047], ["Ge", 0.8674, 0.1306, 0.4023], ["Ge", 0.6179, 0.8755, 0.4116], ["Ge", 0.8589, 0.6274, 0.4038], ["Ge", 0.9963, 0.2484, 0.3569], ["Ge", 0.2463, 0.9963, 0.3564], ["Ge", 0.9936, 0.7445, 0.3588], ["Ge", 0.2471, 0.499, 0.3598], ["Ge", 0.4959, 0.2468, 0.3599], ["Ge", 0.7429, 0.9967, 0.3613], ["Ge", 0.5026, 0.7565, 0.359], ["Ge", 0.7436, 0.4972, 0.3582], ["Ge", 0.125, 0.125, 0.3128], ["Ge", 0.375, 0.375, 0.3128], ["Ge", 0.125, 0.625, 0.3128], ["Ge", 0.375, 0.875, 0.3128], ["Ge", 0.625, 0.125, 0.3128], ["Ge", 0.875, 0.375, 0.3128], ["Ge", 0.625, 0.625, 0.3128], ["Ge", 0.875, 0.875, 0.3128], ["Ge", 0.0, 0.0, 0.2681], ["Ge", 0.25, 0.25, 0.2681], ["Ge", 0.0, 0.5, 0.2681], ["Ge", 0.25, 0.75, 0.2681], ["Ge", 0.5, 0.0, 0.2681], ["Ge", 0.75, 0.25, 0.2681], ["Ge", 0.5, 0.5, 0.2681], ["Ge", 0.75, 0.75, 0.2681], ["Ge", 0.125, 0.375, 0.2234], ["Ge", 0.375, 0.125, 0.2234], ["Ge", 0.125, 0.875, 0.2234], ["Ge", 0.375, 0.625, 0.2234], ["Ge", 0.625, 0.375, 0.2234], ["Ge", 0.875, 0.125, 0.2234], ["Ge", 0.625, 0.875, 0.2234], ["Ge", 0.875, 0.625, 0.2234], ["Ge", 0.0, 0.25, 0.1787], ["Ge", 0.25, 0.0, 0.1787], ["Ge", 0.0, 0.75, 0.1787], ["Ge", 0.25, 0.5, 0.1787], ["Ge", 0.5, 0.25, 0.1787], ["Ge", 0.75, 0.0, 0.1787], ["Ge", 0.5, 0.75, 0.1787], ["Ge", 0.75, 0.5, 0.1787], ["Ge", 0.125, 0.125, 0.134], ["Ge", 0.375, 0.375, 0.134], ["Ge", 0.125, 0.625, 0.134], ["Ge", 0.375, 0.875, 0.134], ["Ge", 0.625, 0.125, 0.134], ["Ge", 0.875, 0.375, 0.134], ["Ge", 0.625, 0.625, 0.134], ["Ge", 0.875, 0.875, 0.134], ["Ge", 0.0056, 0.9967, 0.0871], ["Ge", 0.2531, 0.2489, 0.0857], ["Ge", 0.0047, 0.5038, 0.0856], ["Ge", 0.2507, 0.7442, 0.0889], ["Ge", 0.5042, 0.0013, 0.0869], ["Ge", 0.7579, 0.2377, 0.0898], ["Ge", 0.506, 0.4937, 0.0914], ["Ge", 0.754, 0.7487, 0.0879], ["Ge", 0.1395, 0.3852, 0.0396], ["Ge", 0.3768, 0.118, 0.0389], ["Ge", 0.1318, 0.8685, 0.0418], ["Ge", 0.3866, 0.6202, 0.0485], ["Ge", 0.6262, 0.3601, 0.0493], ["Ge", 0.8827, 0.1216, 0.0415], ["Ge", 0.6367, 0.8789, 0.0433], ["Ge", 0.878, 0.6305, 0.0395], ["Ge", 0.0189, 0.246, 0.0001], ["Ge", 0.2902, 0.9518, 0.997], ["Ge", 0.9856, 0.7779, 0.9922], ["Ge", 0.2953, 0.4973, 0.9945], ["Ge", 0.491, 0.2663, 0.997], ["Ge", 0.7715, 0.9849, 0.994], ["Ge", 0.5039, 0.75, 0.0051], ["Ge", 0.768, 0.4638, 0.0071], ["O", 0.6653, 0.3902, 0.6173], ["Hf", 0.2061, 0.1552, 0.7074], ["O", 0.6641, 0.9721, 0.5503], ["O", 0.0104, 0.7233, 0.5509], ["O", 0.539, 0.0172, 0.6579], ["O", 0.7185, 0.2089, 0.4973], ["Hf", 0.4981, 0.4311, 0.6153], ["Hf", 0.5247, 0.5664, 0.7575], ["O", 0.9162, 0.1656, 0.8008], ["O", 0.0531, 0.745, 0.942], ["O", 0.8168, 0.9564, 0.8548], ["O", 0.613, 0.6999, 0.7243], ["O", 0.2061, 0.5837, 0.7095], ["O", 0.1064, 0.1059, 0.4652], ["O", 0.8612, 0.9692, 0.7198], ["O", 0.7489, 0.4542, 0.8807], ["Hf", 0.6102, 0.1258, 0.5348], ["O", 0.2336, 0.9658, 0.9448], ["O", 0.7093, 0.0485, 0.9488], ["Hf", 0.3217, 0.4304, 0.6927], ["O", 0.2673, 0.4248, 0.9058], ["Hf", 0.9768, 0.6358, 0.8969], ["O", 0.4385, 0.3545, 0.5646], ["O", 0.4948, 0.7513, 0.5328], ["Hf", 0.1584, 0.3667, 0.8584], ["O", 0.5744, 0.6555, 0.9692], ["O", 0.1122, 0.1137, 0.6546], ["O", 0.0411, 0.9959, 0.9], ["O", 0.5316, 0.6005, 0.6005], ["O", 0.0083, 0.2076, 0.726], ["O", 0.3907, 0.9222, 0.7942], ["O", 0.8138, 0.0721, 0.6321], ["O", 0.8542, 0.5761, 0.9352], ["O", 0.1332, 0.1339, 0.9901], ["O", 0.6373, 0.5786, 0.8056], ["Hf", 0.5782, 0.6824, 0.6597], ["O", 0.9185, 0.2806, 0.6417], ["Hf", 0.8719, 0.7372, 0.6393], ["O", 0.4006, 0.3842, 0.9732], ["O", 0.7337, 0.6443, 0.6191], ["O", 0.4157, 0.4783, 0.4832], ["Hf", 0.0144, 0.6075, 0.7123], ["O", 0.4981, 0.5274, 0.691], ["Hf", 0.3163, 0.4072, 0.5253], ["O", 0.2618, 0.7211, 0.5848], ["Hf", 0.2184, 0.9704, 0.7931], ["O", 0.6317, 0.156, 0.5965], ["O", 0.4433, 0.3074, 0.6578], ["O", 0.303, 0.1928, 0.9158], ["Hf", 0.008, 0.7629, 0.8012], ["O", 0.8014, 0.8388, 0.5887], ["O", 0.0383, 0.578, 0.4802], ["O", 0.3531, 0.8865, 0.4731], ["O", 0.3294, 0.307, 0.841], ["O", 0.03, 0.9542, 0.8051], ["Hf", 0.9552, 0.333, 0.7732], ["O", 0.3406, 0.0593, 0.6854], ["O", 0.0799, 0.2098, 0.869], ["Hf", 0.749, 0.8298, 0.7289], ["Hf", 0.6563, 0.5767, 0.9213], ["Hf", 0.1784, 0.8686, 0.8945], ["O", 0.5719, 0.8309, 0.8256], ["O", 0.8925, 0.3796, 0.9887], ["O", 0.2357, 0.5468, 0.8404], ["Hf", 0.933, 0.0873, 0.8601], ["O", 0.9292, 0.9171, 0.4783], ["O", 0.8342, 0.7933, 0.7833], ["Hf", 0.4975, 0.1682, 0.6942], ["Hf", 0.3858, 0.9188, 0.6456], ["O", 0.9851, 0.8886, 0.6506], ["Hf", 0.3344, 0.5896, 0.8941], ["Hf", 0.2377, 0.6698, 0.6427], ["Hf", 0.9645, 0.0495, 0.7551], ["O", 0.6478, 0.9506, 0.7545], ["O", 0.0357, 0.7803, 0.7308], ["O", 0.4827, 0.074, 0.497], ["Al", 0.4215, 0.7899, 0.8241], ["O", 0.0147, 0.4616, 0.8889], ["Hf", 0.1459, 0.1307, 0.9272], ["O", 0.8752, 0.3805, 0.4683], ["Hf", 0.8725, 0.3841, 0.9231], ["Hf", 0.2336, 0.6042, 0.7806], ["Hf", 0.6388, 0.7237, 0.5671], ["Hf", 0.3437, 0.8191, 0.5431], ["Hf", 0.7423, 0.8011, 0.8424], ["O", 0.009, 0.2575, 0.9429], ["O", 0.0895, 0.7488, 0.8614], ["O", 0.2832, 0.6059, 0.9538], ["O", 0.1023, 0.3751, 0.7993], ["Hf", 0.9831, 0.045, 0.6224], ["O", 0.6636, 0.2187, 0.6904], ["O", 0.5919, 0.0605, 0.8555], ["O", 0.3175, 0.51, 0.6362], ["O", 0.3496, 0.2668, 0.7222], ["O", 0.1232, 0.994, 0.7286], ["O", 0.2528, 0.2713, 0.4956], ["O", 0.3574, 0.9468, 0.5858], ["O", 0.1988, 0.7819, 0.7889], ["O", 0.3412, 0.7621, 0.8724], ["Al", 0.1118, 0.631, 0.5245], ["O", 0.5632, 0.825, 0.6115], ["O", 0.6215, 0.6066, 0.4687], ["O", 0.0487, 0.6533, 0.6502], ["O", 0.8211, 0.2116, 0.8896], ["O", 0.8533, 0.6737, 0.6981], ["O", 0.1692, 0.33, 0.6833], ["O", 0.758, 0.7505, 0.5127], ["O", 0.8057, 0.3815, 0.7954], ["O", 0.2201, 0.8463, 0.6646], ["O", 0.3453, 0.4668, 0.7584], ["O", 0.6905, 0.724, 0.8935], ["O", 0.9658, 0.4292, 0.7165], ["Hf", 0.654, 0.1524, 0.9016], ["O", 0.4069, 0.6704, 0.7882], ["O", 0.4102, 0.745, 0.6624], ["Hf", 0.3935, 0.2881, 0.7834], ["O", 0.8766, 0.8805, 0.9747], ["O", 0.7003, 0.4265, 0.9571], ["Hf", 0.9115, 0.8553, 0.5371], ["O", 0.4981, 0.1489, 0.7635], ["O", 0.5409, 0.3864, 0.7797], ["O", 0.2165, 0.736, 0.501], ["O", 0.4929, 0.5162, 0.8944], ["O", 0.7254, 0.8373, 0.665], ["O", 0.9933, 0.9913, 0.5646], ["Hf", 0.665, 0.4172, 0.8274], ["Al", 0.0912, 0.8756, 0.6923], ["Al", 0.0146, 0.3134, 0.6815], ["O", 0.5343, 0.2255, 0.944], ["O", 0.0487, 0.6, 0.7778], ["O", 0.1934, 0.5125, 0.5432], ["Hf", 0.6741, 0.9714, 0.616], ["O", 0.5683, 0.2932, 0.8665], ["O", 0.4015, 0.8482, 0.9806], ["Hf", 0.7436, 0.2494, 0.6378], ["Hf", 0.5476, 0.0055, 0.7987], ["Hf", 0.4144, 0.3188, 0.9027], ["O", 0.2418, 0.1376, 0.7736], ["O", 0.8874, 0.6874, 0.8471], ["O", 0.2328, 0.982, 0.854]]}, "structure_after_r2scan": {"lattice_angstrom": [[11.361, 0.0, 0.0], [0.0, 11.361, 0.0], [0.0, 0.0, 31.783]], "sites_fractional": [["Ge", 0.0027, 0.0128, 0.4414], ["Ge", 0.2059, 0.2187, 0.447], ["Ge", 0.9756, 0.4905, 0.4425], ["Ge", 0.258, 0.7753, 0.4476], ["Ge", 0.4659, 0.9874, 0.4494], ["Ge", 0.7759, 0.281, 0.4482], ["Ge", 0.5066, 0.5242, 0.4431], ["Ge", 0.7213, 0.7194, 0.4574], ["Ge", 0.1172, 0.373, 0.4027], ["Ge", 0.3614, 0.1245, 0.4035], ["Ge", 0.1179, 0.8752, 0.4008], ["Ge", 0.3711, 0.6371, 0.4013], ["Ge", 0.6197, 0.3747, 0.4048], ["Ge", 0.8696, 0.134, 0.4015], ["Ge", 0.6206, 0.8731, 0.4109], ["Ge", 0.8593, 0.628, 0.4033], ["Ge", 0.9986, 0.2505, 0.356], ["Ge", 0.2474, 0.9968, 0.3566], ["Ge", 0.994, 0.7454, 0.3581], ["Ge", 0.2483, 0.4994, 0.3589], ["Ge", 0.4968, 0.2469, 0.3593], ["Ge", 0.7449, 0.9979, 0.3605], ["Ge", 0.5029, 0.7564, 0.3581], ["Ge", 0.7432, 0.498, 0.3576], ["Ge", 0.125, 0.125, 0.3128], ["Ge", 0.375, 0.375, 0.3128], ["Ge", 0.125, 0.625, 0.3128], ["Ge", 0.375, 0.875, 0.3128], ["Ge", 0.625, 0.125, 0.3128], ["Ge", 0.875, 0.375, 0.3128], ["Ge", 0.625, 0.625, 0.3128], ["Ge", 0.875, 0.875, 0.3128], ["Ge", 0.0, 0.0, 0.2681], ["Ge", 0.25, 0.25, 0.2681], ["Ge", 0.0, 0.5, 0.2681], ["Ge", 0.25, 0.75, 0.2681], ["Ge", 0.5, 0.0, 0.2681], ["Ge", 0.75, 0.25, 0.2681], ["Ge", 0.5, 0.5, 0.2681], ["Ge", 0.75, 0.75, 0.2681], ["Ge", 0.125, 0.375, 0.2234], ["Ge", 0.375, 0.125, 0.2234], ["Ge", 0.125, 0.875, 0.2234], ["Ge", 0.375, 0.625, 0.2234], ["Ge", 0.625, 0.375, 0.2234], ["Ge", 0.875, 0.125, 0.2234], ["Ge", 0.625, 0.875, 0.2234], ["Ge", 0.875, 0.625, 0.2234], ["Ge", 0.0, 0.25, 0.1787], ["Ge", 0.25, 0.0, 0.1787], ["Ge", 0.0, 0.75, 0.1787], ["Ge", 0.25, 0.5, 0.1787], ["Ge", 0.5, 0.25, 0.1787], ["Ge", 0.75, 0.0, 0.1787], ["Ge", 0.5, 0.75, 0.1787], ["Ge", 0.75, 0.5, 0.1787], ["Ge", 0.125, 0.125, 0.134], ["Ge", 0.375, 0.375, 0.134], ["Ge", 0.125, 0.625, 0.134], ["Ge", 0.375, 0.875, 0.134], ["Ge", 0.625, 0.125, 0.134], ["Ge", 0.875, 0.375, 0.134], ["Ge", 0.625, 0.625, 0.134], ["Ge", 0.875, 0.875, 0.134], ["Ge", 0.0044, 0.9983, 0.0875], ["Ge", 0.2529, 0.2501, 0.0861], ["Ge", 0.0045, 0.5043, 0.0861], ["Ge", 0.2496, 0.745, 0.0893], ["Ge", 0.5037, 0.0026, 0.0874], ["Ge", 0.756, 0.2396, 0.0901], ["Ge", 0.5044, 0.495, 0.0919], ["Ge", 0.7542, 0.7494, 0.0882], ["Ge", 0.1391, 0.387, 0.0399], ["Ge", 0.3773, 0.1211, 0.0388], ["Ge", 0.132, 0.8716, 0.0423], ["Ge", 0.3868, 0.6232, 0.0488], ["Ge", 0.6256, 0.364, 0.0493], ["Ge", 0.8832, 0.1257, 0.0418], ["Ge", 0.6368, 0.8811, 0.0439], ["Ge", 0.8791, 0.6322, 0.0395], ["Ge", 0.0209, 0.248, 0.0012], ["Ge", 0.2901, 0.955, 0.9983], ["Ge", 0.9866, 0.7819, 0.9934], ["Ge", 0.2956, 0.4996, 0.9957], ["Ge", 0.4915, 0.2699, 0.9977], ["Ge", 0.772, 0.9885, 0.9956], ["Ge", 0.5043, 0.753, 0.0062], ["Ge", 0.7699, 0.466, 0.0083], ["O", 0.6638, 0.3791, 0.6143], ["Hf", 0.2115, 0.1519, 0.7072], ["O", 0.7132, 0.9773, 0.5466], ["O", 0.0056, 0.7375, 0.5485], ["O", 0.5435, 0.0126, 0.6575], ["O", 0.7256, 0.2166, 0.4956], ["Hf", 0.4963, 0.4243, 0.6143], ["Hf", 0.5293, 0.5631, 0.7585], ["O", 0.9255, 0.1672, 0.8013], ["O", 0.0534, 0.7506, 0.9429], ["O", 0.8218, 0.961, 0.8558], ["O", 0.6188, 0.6942, 0.7253], ["O", 0.2109, 0.5811, 0.7104], ["O", 0.1091, 0.1067, 0.4656], ["O", 0.8613, 0.9703, 0.7229], ["O", 0.7517, 0.4578, 0.8815], ["Hf", 0.6309, 0.1186, 0.532], ["O", 0.2355, 0.969, 0.9456], ["O", 0.7096, 0.0501, 0.95], ["Hf", 0.3245, 0.428, 0.6931], ["O", 0.2701, 0.4248, 0.9059], ["Hf", 0.9817, 0.6382, 0.8979], ["O", 0.4262, 0.3581, 0.5645], ["O", 0.5011, 0.752, 0.5336], ["Hf", 0.1621, 0.3698, 0.858], ["O", 0.5738, 0.6602, 0.9693], ["O", 0.1184, 0.1095, 0.6553], ["O", 0.0451, 0.0008, 0.9006], ["O", 0.5351, 0.5936, 0.601], ["O", 0.0133, 0.2057, 0.7258], ["O", 0.3944, 0.9193, 0.7952], ["O", 0.8085, 0.0629, 0.6375], ["O", 0.8607, 0.5779, 0.9364], ["O", 0.1342, 0.1354, 0.9911], ["O", 0.6409, 0.5764, 0.8069], ["Hf", 0.5821, 0.6755, 0.661], ["O", 0.9235, 0.2596, 0.6413], ["Hf", 0.8757, 0.7359, 0.6397], ["O", 0.4001, 0.3875, 0.9747], ["O", 0.735, 0.6364, 0.6237], ["O", 0.4109, 0.4856, 0.4839], ["Hf", 0.0201, 0.6064, 0.712], ["O", 0.5018, 0.5234, 0.6922], ["Hf", 0.3076, 0.4147, 0.5248], ["O", 0.2715, 0.7232, 0.585], ["Hf", 0.2227, 0.9672, 0.7932], ["O", 0.6339, 0.1447, 0.5946], ["O", 0.4441, 0.3026, 0.6575], ["O", 0.3084, 0.1945, 0.9177], ["Hf", 0.012, 0.7615, 0.8016], ["O", 0.7963, 0.8236, 0.5895], ["O", 0.0379, 0.586, 0.4783], ["O", 0.3586, 0.8842, 0.4721], ["O", 0.3337, 0.3067, 0.8413], ["O", 0.0349, 0.9514, 0.8052], ["Hf", 0.9614, 0.3329, 0.7719], ["O", 0.3454, 0.0553, 0.6853], ["O", 0.0845, 0.2136, 0.8702], ["Hf", 0.7536, 0.8263, 0.7294], ["Hf", 0.6575, 0.5808, 0.9219], ["Hf", 0.1798, 0.8717, 0.8954], ["O", 0.5756, 0.8301, 0.8278], ["O", 0.8916, 0.3789, 0.9898], ["O", 0.238, 0.5469, 0.8405], ["Hf", 0.9368, 0.0928, 0.861], ["O", 0.9267, 0.9287, 0.4787], ["O", 0.8375, 0.7925, 0.7845], ["Hf", 0.4996, 0.1635, 0.6941], ["Hf", 0.3906, 0.9162, 0.6446], ["O", 0.9839, 0.8915, 0.6518], ["Hf", 0.3348, 0.5908, 0.8949], ["Hf", 0.2436, 0.6698, 0.642], ["Hf", 0.9707, 0.0486, 0.7558], ["O", 0.6463, 0.9419, 0.7548], ["O", 0.0418, 0.779, 0.7306], ["O", 0.5028, 0.0569, 0.4972], ["Al", 0.4261, 0.7875, 0.825], ["O", 0.0195, 0.4638, 0.8895], ["Hf", 0.1497, 0.1349, 0.9282], ["O", 0.8794, 0.3853, 0.4674], ["Hf", 0.8766, 0.3891, 0.924], ["Hf", 0.2377, 0.6027, 0.7804], ["Hf", 0.642, 0.7106, 0.5679], ["Hf", 0.3496, 0.8205, 0.5418], ["Hf", 0.7474, 0.8049, 0.8438], ["O", 0.013, 0.262, 0.9439], ["O", 0.095, 0.7493, 0.8621], ["O", 0.2799, 0.6052, 0.9542], ["O", 0.1077, 0.3742, 0.7984], ["Hf", 0.9793, 0.0538, 0.625], ["O", 0.6636, 0.2203, 0.6893], ["O", 0.5968, 0.0636, 0.8548], ["O", 0.322, 0.5085, 0.6369], ["O", 0.3542, 0.2642, 0.7225], ["O", 0.1277, 0.9917, 0.7286], ["O", 0.2508, 0.2767, 0.4951], ["O", 0.3663, 0.9469, 0.5848], ["O", 0.2028, 0.7792, 0.7891], ["O", 0.3453, 0.7622, 0.873], ["Al", 0.1055, 0.6406, 0.5233], ["O", 0.5682, 0.8193, 0.6106], ["O", 0.6218, 0.6023, 0.4687], ["O", 0.0534, 0.6533, 0.6502], ["O", 0.823, 0.2143, 0.8908], ["O", 0.8593, 0.674, 0.6991], ["O", 0.173, 0.3273, 0.6829], ["O", 0.7566, 0.7464, 0.5118], ["O", 0.8144, 0.3827, 0.7961], ["O", 0.2235, 0.8448, 0.6639], ["O", 0.3496, 0.4626, 0.7593], ["O", 0.7, 0.7284, 0.8954], ["O", 0.9691, 0.4262, 0.7143], ["Hf", 0.6566, 0.1533, 0.9021], ["O", 0.4114, 0.668, 0.7889], ["O", 0.4146, 0.7424, 0.6624], ["Hf", 0.3979, 0.2864, 0.7834], ["O", 0.8772, 0.8838, 0.9769], ["O", 0.7024, 0.4344, 0.9581], ["Hf", 0.8978, 0.8684, 0.5364], ["O", 0.5024, 0.146, 0.7633], ["O", 0.5468, 0.3833, 0.7806], ["O", 0.2187, 0.7389, 0.5009], ["O", 0.494, 0.5199, 0.8955], ["O", 0.7289, 0.836, 0.6658], ["O", 0.9779, 0.0, 0.5676], ["Hf", 0.6725, 0.4157, 0.8279], ["Al", 0.0944, 0.8752, 0.6916], ["Al", 0.0188, 0.3074, 0.6806], ["O", 0.5382, 0.2306, 0.9451], ["O", 0.0519, 0.5987, 0.7777], ["O", 0.1847, 0.5208, 0.5435], ["Hf", 0.6795, 0.9629, 0.6151], ["O", 0.5736, 0.2954, 0.8677], ["O", 0.3996, 0.85, 0.9824], ["Hf", 0.7423, 0.2405, 0.6363], ["Hf", 0.5502, 0.0031, 0.7988], ["Hf", 0.4175, 0.3206, 0.9028], ["O", 0.2464, 0.1347, 0.774], ["O", 0.8919, 0.6905, 0.8485], ["O", 0.2352, 0.9817, 0.8541]]}, "definitions": "The barrier for holes is the channel's valence edge less the insulator's, and that for electrons is the insulator's conduction edge less the channel's. By our own rule, the glass's valence edge passes over one filled level for every 20 anions, which in oxides usually puts it 0.2 to 0.7 eV under the highest, and with nitrogen can put it further. Its conduction edge passes over up to as many empty levels that are spread over fewer than ten atoms.", "run_times": ["r²SCAN and HSE06 on the channel's crystal in our DFT code (8 atoms): 44 s on 16 vCPUs (Intel Xeon).", "melt, quench and vibrations of the glass with PET-MAD, 6 runs (103 atoms): 2,058 to 2,235 s each on 4 vCPUs (AMD EPYC).", "r²SCAN relaxation of the glass in our DFT code, 6 runs (103 atoms): 117 to 565 s each on 16 vCPUs (AMD EPYC, Intel Xeon).", "levels of the glass in our DFT code, once with HSE06 and twice with dielectric-dependent PBE0, 6 runs (103 atoms): 446 to 1,844 s each on 16 vCPUs (AMD EPYC, Intel Xeon).", "melt and quench of the insulator on the channel with PET-MAD, 10 runs (228 atoms): 587 to 1,546 s each on 16 vCPUs (AMD EPYC, Intel Xeon).", "r²SCAN relaxation of the stack in our DFT code, 10 runs (228 atoms): 401 to 792 s each on 16 vCPUs (AMD EPYC, Intel Xeon)."]}